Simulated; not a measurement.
{"material": "amorphous SiO₂/largely crystalline HfO₂ with an oxide layer of 75% Na and 25% Sn", "family": "dipole layers between amorphous silica and largely crystalline hafnia", "design": {"dopant": "Sn", "codopant": "Na", "share": 75}, "added_cations_1e14_per_cm2": {"Na": 5.44, "Sn": 1.81}, "method": "Learned potentials made this structure. NEP89 quenched the two films, and PET-MAD relaxed them, and then, with every mass set to 25 u, melted the middle of the stack at 5000 K, held it at 3200 K for 4.5 ps, cooled it to 1400 K in 9 ps and then to 100 K, and relaxed it. r²SCAN at 500 eV (PAW, Γ point, dipole correction) then relaxed it for up to 12 steps, towards 0.12 eV/Å. Atoms tagged 0 stayed where the potentials put them, and those tagged 2 moved as one body. The undoped stacks' and crystalline oxides' values were calculated beforehand in the DFT code, with the same PAW files. A threshold shift is the vacuum step of a blank, which is the same stack with a layer of HfO₂, less this stack's.", "check_against_measurements": "This method missed its check: for six elements, differences between mean shifts were 0.32 V off, where 0.25 was allowed and predicting no change gives 0.44. That supports a large change's direction, and not its size. The other quantities are unchecked. No measured shift was compared for Na. No measured shift was compared for Sn.", "limits": "There is no silicon channel, gate metal or fixed charge, and the layer was put at the interface by hand. The potentials have no explicit long-range electrostatics. PET-MAD's energies favour large dipoles more than r²SCAN's do, so it probably exaggerates differences between layers. The slab's free faces can set its gap. The melt's height is fixed by an assumed volume for each oxide, which the added thickness mostly repeats.", "note": "This is one small glass. Its step scatters from glass to glass by 0.6 to 1.2 V, depending on the layer, so only the mean of many is a prediction. A state's shares are as the DFT code divides it among the atoms, and another division would give other shares.", "zero_of_the_shifts": "The blank only adds HfO₂ to HfO₂, which should shift nothing, yet its vacuum step lies 0.26 ± 0.05 V from that of the stack with no layer, for an unknown cause. So the zero of these shifts is unsure by about that much, and those from the blank were mostly more negative than the measured ones.", "threshold_shift_of_all_cells_V": {"mean": -1.238, "standard_error": 0.077, "cells": 121, "mean_from_the_stack_with_no_layer": -0.966}, "r2SCAN": {"vacuum_step_hafnia_less_silica_eV": 0.746, "slab_gap_eV": 3.168, "highest_filled_state_shares": {"O": 0.94, "Si": 0.02, "Hf": 0.0, "Na": 0.01, "Sn": 0.02}, "lowest_empty_state_shares": {"O": 0.63, "Si": 0.21, "Hf": 0.01, "Na": 0.07, "Sn": 0.09}, "threshold_shift_V": -2.163, "largest_force_left_eV_per_angstrom": 0.087, "dopants": {"Na": {"effective_coordination_number": 3.57, "oxygen_bond_angstrom": 2.376, "share_of_its_oxygens_on_Si": 0.71, "share_of_its_oxygens_on_Hf": 0.33}, "Sn": {"effective_coordination_number": 4.68, "oxygen_bond_angstrom": 2.014, "share_of_its_oxygens_on_Si": 0.7, "share_of_its_oxygens_on_Hf": 0.4}}, "Si_O_Si_bridges": 42, "oxygens_on_one_Si": 12, "O_O_bonds": 0}, "structure_from_the_learned_potentials": {"cell_angstrom": [10.5, 10.5, 29.0], "elements": "O O O O O O Si O O O O O Si Si O O Si O O Si O O Si Si O O O Si O Si Si O O O O O Si O O O Si O O Si Si Si O Si Si Si Si Si O O Si Si O O O O O Si O O Si O O O O O O O Hf O Hf Hf O Hf Hf Hf O Hf O O O O O O O Hf Hf O Hf Hf O O O O Hf O O O Hf O O O O Hf O O O O O Hf O O O Hf Hf Hf O Hf O O O Hf Hf O O O O O O O O O O Hf Hf O O O Hf O O O Na Sn Na O Na O Na Na Sn O O Na O", "tags": "110111010000111101000011111101010110011010100010111110011111100110000001211121212222122121212111212211212112111221112111122221221122122221211122111111111111111", "positions_angstrom": [[0.669, 3.975, 13.779], [3.246, 10.317, 13.623], [5.738, 10.232, 6.592], [4.814, 4.211, 12.49], [2.081, 6.175, 16.034], [6.336, 0.62, 11.257], [6.43, 6.566, 7.821], [1.466, 5.962, 11.99], [1.25, 0.537, 7.706], [0.655, 1.933, 5.585], [3.642, 8.702, 7.031], [6.142, 5.999, 9.342], [3.882, 3.684, 11.259], [4.74, 6.241, 10.188], [10.065, 1.302, 9.33], [6.866, 8.654, 14.505], [0.728, 7.141, 8.222], [4.446, 2.339, 10.538], [9.621, 7.134, 5.675], [8.644, 1.46, 8.56], [10.139, 5.967, 7.979], [3.02, 0.403, 5.913], [3.429, 6.854, 15.462], [9.9, 0.298, 12.871], [7.456, 8.293, 11.901], [9.72, 1.476, 14.004], [9.969, 7.709, 11.544], [7.936, 5.809, 14.502], [0.461, 9.756, 5.48], [5.037, 5.736, 13.067], [0.999, 1.764, 8.742], [3.91, 4.866, 10.129], [2.16, 6.698, 7.569], [1.146, 7.352, 9.748], [7.63, 2.938, 12.166], [4.944, 6.432, 7.106], [1.363, 0.512, 6.089], [7.786, 2.279, 9.673], [8.931, 0.74, 11.649], [7.773, 0.113, 8.334], [3.619, 1.074, 9.919], [8.379, 9.39, 6.163], [9.531, 9.33, 13.468], [7.14, 9.61, 7.22], [4.124, 10.233, 6.97], [3.674, 7.267, 7.741], [6.91, 9.615, 17.582], [10.28, 2.947, 6.57], [1.014, 7.381, 11.36], [8.795, 8.057, 12.648], [2.367, 10.027, 12.29], [7.557, 1.589, 11.232], [2.383, 3.525, 11.819], [0.056, 8.493, 7.626], [9.87, 8.713, 6.174], [3.232, 10.084, 15.293], [0.959, 0.334, 12.352], [2.009, 8.461, 12.053], [2.202, 1.853, 9.731], [8.936, 6.698, 13.599], [10.195, 4.012, 11.488], [9.252, 5.818, 6.623], [8.962, 2.128, 7.108], [5.045, 6.671, 11.703], [1.099, 4.412, 12.269], [9.746, 4.379, 5.979], [3.961, 7.389, 9.337], [6.796, 8.162, 7.884], [7.65, 5.815, 7.028], [4.055, 0.388, 8.464], [0.745, 3.134, 7.886], [3.334, 10.43, 11.023], [5.071, 6.669, 21.99], [8.562, 4.184, 19.538], [3.286, 8.411, 19.458], [8.607, 5.668, 18.095], [5.07, 2.785, 23.463], [6.809, 8.414, 19.488], [3.321, 4.081, 23.093], [4.969, 0.44, 17.966], [1.571, 2.786, 23.466], [6.822, 9.332, 23.091], [10.321, 0.302, 21.705], [6.821, 2.832, 21.509], [5.129, 9.515, 19.513], [5.073, 8.038, 23.461], [5.071, 10.478, 23.515], [1.889, 0.265, 15.925], [3.319, 2.831, 21.508], [1.598, 5.718, 18.056], [3.321, 9.332, 23.091], [8.545, 9.504, 19.638], [6.819, 4.082, 23.093], [10.346, 3.103, 19.312], [5.123, 6.964, 19.913], [1.569, 4.207, 19.524], [3.321, 0.304, 21.701], [8.57, 1.665, 19.815], [8.569, 6.668, 21.991], [10.324, 8.082, 21.505], [1.457, 6.931, 19.834], [6.87, 1.689, 17.765], [10.321, 9.329, 23.092], [1.536, 1.677, 19.776], [3.322, 5.554, 21.704], [10.31, 7.005, 17.796], [5.104, 1.682, 19.761], [1.57, 6.668, 21.989], [4.642, 0.127, 15.905], [10.244, 9.723, 17.743], [6.761, 4.516, 17.771], [8.571, 8.037, 23.462], [8.57, 10.478, 23.52], [6.791, 3.074, 19.342], [3.315, 1.733, 17.861], [3.301, 6.969, 18.164], [10.322, 2.829, 21.511], [8.608, 0.439, 18.201], [10.312, 8.306, 19.351], [3.322, 3.082, 19.349], [3.114, 8.444, 15.331], [5.072, 1.418, 21.99], [3.322, 8.081, 21.506], [1.571, 5.227, 23.516], [5.07, 5.228, 23.518], [1.557, 0.388, 18.06], [1.571, 1.418, 21.993], [8.572, 2.787, 23.466], [4.904, 6.68, 16.243], [5.085, 4.207, 19.682], [8.567, 5.227, 23.519], [6.82, 5.554, 21.703], [3.39, 4.495, 17.816], [6.824, 8.082, 21.505], [1.57, 8.036, 23.46], [6.823, 0.306, 21.703], [1.572, 10.477, 23.518], [5.001, 5.702, 18.27], [10.32, 4.082, 23.095], [3.278, 9.727, 17.922], [6.757, 7.065, 18.001], [8.589, 6.91, 19.793], [8.573, 1.419, 21.994], [10.319, 5.554, 21.705], [1.491, 9.476, 19.595], [10.302, 4.515, 17.729], [0.309, 7.993, 15.686], [6.574, 8.003, 16.216], [6.767, 3.113, 15.905], [3.813, 6.222, 13.985], [5.836, 9.749, 12.967], [8.016, 6.382, 16.019], [0.954, 2.368, 15.453], [8.252, 4.53, 10.328], [9.32, 3.265, 13.195], [6.435, 5.76, 13.86], [8.374, 4.242, 14.631], [6.74, 9.248, 10.186], [10.269, 1.732, 17.777]]}, "structure_after_r2SCAN": {"cell_angstrom": [10.5, 10.5, 29.0], "elements": "O O O O O O Si O O O O O Si Si O O Si O O Si O O Si Si O O O Si O Si Si O O O O O Si O O O Si O O Si Si Si O Si Si Si Si Si O O Si Si O O O O O Si O O Si O O O O O O O Hf O Hf Hf O Hf Hf Hf O Hf O O O O O O O Hf Hf O Hf Hf O O O O Hf O O O Hf O O O O Hf O O O O O Hf O O O Hf Hf Hf O Hf O O O Hf Hf O O O O O O O O O O Hf Hf O O O Hf O O O Na Sn Na O Na O Na Na Sn O O Na O", "tags": "110111010000111101000011111101010110011010100010111110011111100110000001211121212222122121212111212211212112111221112111122221221122122221211122111111111111111", "positions_angstrom": [[0.533, 3.888, 13.727], [3.037, 10.336, 13.582], [5.738, 10.232, 6.592], [4.627, 4.188, 12.502], [1.823, 6.139, 15.949], [6.182, 0.581, 11.112], [6.43, 6.566, 7.821], [1.324, 5.916, 11.975], [1.25, 0.537, 7.706], [0.655, 1.933, 5.585], [3.642, 8.702, 7.031], [6.142, 5.999, 9.342], [3.756, 3.675, 11.23], [4.712, 6.215, 10.176], [10.061, 1.312, 9.331], [6.722, 8.626, 14.47], [0.728, 7.141, 8.222], [4.387, 2.333, 10.572], [9.621, 7.134, 5.675], [8.644, 1.46, 8.56], [10.139, 5.967, 7.979], [3.02, 0.403, 5.913], [3.161, 6.837, 15.394], [9.748, 0.227, 12.774], [7.326, 8.221, 11.83], [9.577, 1.408, 13.894], [9.85, 7.648, 11.498], [7.757, 5.758, 14.463], [0.461, 9.756, 5.48], [4.852, 5.712, 13.067], [0.999, 1.764, 8.742], [3.885, 4.839, 10.077], [2.16, 6.698, 7.569], [1.109, 7.344, 9.749], [7.482, 2.855, 12.128], [4.944, 6.432, 7.106], [1.363, 0.512, 6.089], [7.734, 2.272, 9.633], [8.763, 0.642, 11.55], [7.773, 0.113, 8.334], [3.613, 1.044, 9.936], [8.379, 9.39, 6.163], [9.377, 9.27, 13.398], [7.14, 9.61, 7.22], [4.124, 10.233, 6.97], [3.674, 7.267, 7.741], [6.631, 9.545, 17.502], [10.28, 2.947, 6.57], [0.905, 7.342, 11.356], [8.658, 7.983, 12.591], [2.22, 9.992, 12.235], [7.422, 1.537, 11.156], [2.231, 3.516, 11.71], [0.056, 8.493, 7.626], [9.87, 8.713, 6.174], [2.971, 10.058, 15.242], [0.786, 0.257, 12.207], [1.901, 8.415, 12.042], [2.211, 1.84, 9.704], [8.748, 6.608, 13.516], [10.032, 3.99, 11.455], [9.252, 5.818, 6.623], [8.962, 2.128, 7.108], [4.954, 6.628, 11.698], [0.947, 4.367, 12.226], [9.746, 4.379, 5.979], [3.961, 7.389, 9.337], [6.796, 8.162, 7.884], [7.65, 5.815, 7.028], [4.055, 0.388, 8.464], [0.745, 3.134, 7.886], [3.232, 10.388, 10.997], [4.776, 6.62, 21.914], [8.276, 4.138, 19.463], [3.002, 8.353, 19.386], [8.338, 5.614, 18.035], [4.775, 2.736, 23.387], [6.527, 8.351, 19.418], [3.025, 4.032, 23.017], [4.682, 0.39, 17.917], [1.276, 2.736, 23.389], [6.527, 9.283, 23.015], [10.026, 0.253, 21.629], [6.525, 2.782, 21.433], [4.852, 9.464, 19.433], [4.778, 7.988, 23.385], [4.775, 10.428, 23.439], [1.607, 0.207, 15.853], [3.024, 2.781, 21.432], [1.314, 5.668, 17.984], [3.026, 9.282, 23.015], [8.257, 9.458, 19.562], [6.523, 4.032, 23.017], [10.058, 3.05, 19.24], [4.841, 6.916, 19.828], [1.28, 4.163, 19.444], [3.026, 0.254, 21.625], [8.282, 1.618, 19.732], [8.274, 6.618, 21.915], [10.029, 8.032, 21.428], [1.177, 6.883, 19.754], [6.583, 1.626, 17.696], [10.026, 9.28, 23.016], [1.245, 1.633, 19.702], [3.027, 5.504, 21.628], [10.039, 6.953, 17.729], [4.809, 1.638, 19.68], [1.275, 6.618, 21.913], [4.382, 0.082, 15.85], [9.97, 9.659, 17.667], [6.478, 4.455, 17.688], [8.276, 7.987, 23.386], [8.275, 10.429, 23.444], [6.505, 3.023, 19.269], [3.018, 1.682, 17.789], [3.02, 6.918, 18.084], [10.027, 2.78, 21.435], [8.322, 0.381, 18.133], [10.027, 8.256, 19.288], [3.034, 3.036, 19.277], [2.824, 8.42, 15.233], [4.777, 1.369, 21.914], [3.027, 8.031, 21.43], [1.275, 5.178, 23.44], [4.775, 5.178, 23.442], [1.273, 0.334, 18.016], [1.276, 1.368, 21.916], [8.277, 2.737, 23.39], [4.634, 6.685, 16.172], [4.8, 4.164, 19.609], [8.272, 5.178, 23.443], [6.524, 5.504, 21.627], [3.109, 4.441, 17.736], [6.529, 8.033, 21.429], [1.275, 7.986, 23.384], [6.528, 0.256, 21.627], [1.277, 10.427, 23.442], [4.72, 5.644, 18.201], [10.025, 4.032, 23.019], [2.99, 9.672, 17.852], [6.483, 6.997, 17.922], [8.299, 6.865, 19.716], [8.278, 1.369, 21.918], [10.023, 5.504, 21.629], [1.205, 9.428, 19.531], [10.02, 4.449, 17.645], [0.155, 8.181, 15.778], [6.326, 7.951, 16.15], [6.507, 3.064, 15.857], [3.593, 6.212, 13.918], [5.704, 9.695, 12.896], [7.807, 6.341, 15.964], [0.741, 2.371, 15.514], [8.049, 4.526, 10.409], [9.171, 3.214, 13.161], [6.235, 5.708, 13.875], [8.197, 4.188, 14.57], [6.705, 9.217, 10.123], [9.989, 1.676, 17.701]]}, "run_times": ["melt and quench of 2 cells with the learned potential PET-MAD, 64 runs (159 atoms): 3,221 to 5,228 s each on 4 vCPUs (AMD EPYC, Intel Xeon).", "r²SCAN relaxation, 124 runs (159 atoms): 97 to 925 s each on 16 vCPUs (AMD EPYC, Intel Xeon).", "HSE06 single point, 4 runs (159 atoms): 355 to 766 s each on 16 vCPUs (AMD EPYC, Intel Xeon)."]}